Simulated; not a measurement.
{"formula": "CuAuF5", "space_group": "P-1", "property": "dielectric response", "method": {"name": "r²SCAN finite displacements for the vibrations and the Born charges, by forces and Berry phases, and HSE06 perturbation theory for the electronic permittivity, at 0 K, in its magnetic order", "program": "dft", "known_error": "In our tests of this method on magnetic insulators in which HSE06 gave a value, most of them with a U, the electronic permittivity was typically 5% from the measured one (12 crystals, whose mean errors reached 10%), and the static one typically 7% (15, many measured at room temperature, whose mean errors reached 21%)."}, "notes": ["Perturbation theory here doesn't take r²SCAN with spin, so the electronic permittivity is HSE06's, on the same structure.", "The indices and the reflectance, at normal incidence, hold well below the gap and above the vibrations, and the polarisability is by Clausius and Mossotti's relation. A single permittivity is a mean over directions, and the single index and the reflectance follow from the mean electronic permittivity. The principal indices are listed lowest first, and the birefringence is their spread.", "Tensors have x along a and y in the plane of a and b, and a Born tensor is that of the atom at its site's listed position, with a row for each direction of the field. An element's sites are numbered in the structure's order.", "The listed frequencies are harmonic, at Γ and transverse, with each degenerate set given once. Stability away from Γ wasn't calculated.", "The values leave out spin–orbit coupling.", "The remaining notes are on the crystal's structure and ground state.", "r²SCAN can choose the wrong magnetic order, or give one to a crystal that really has none."], "caution": "Some of these results are doubtful; see the notes after them.", "structure": {"cell": {"a": 3.718, "b": 4.991, "c": 5.494, "alpha": 89.95, "beta": 83.06, "gamma": 71.27}, "sites": [["Cu", "1a", 0, 0, 0], ["Au", "1g", 0, 0.5, 0.5], ["F", "1d", 0.5, 0, 0], ["F", "2i", 0.1414, 0.6356, 0.1831], ["F", "2i", 0.1768, 0.7737, 0.6598]], "relaxed_in": "r²SCAN", "starting_structure": "a measured one from the Crystallography Open Database"}, "values": {"static_permittivity": 4.7, "electronic_permittivity": 2.79, "ionic_permittivity": 1.9, "refractive_index": 1.67, "principal_refractive_indices": [1.503, 1.74, 1.758], "birefringence": 0.255, "reflectance_below_the_gap": 0.063, "electronic_polarisability_Å3_per_formula_unit": 8.55, "static_permittivity_tensor": [[4.13, 0.9, 0.35], [0.9, 4.54, 0.06], [0.35, 0.06, 5.42]], "electronic_permittivity_tensor": [[2.63, 0.38, 0.07], [0.38, 2.69, -0.1], [0.07, -0.1, 3.05]], "born_charges_e": [{"site": "Cu", "mean": 2.46, "tensor": [[2.85, 0.23, 0.09], [0.21, 2.15, -0.08], [0.1, 0.06, 2.37]]}, {"site": "Au", "mean": 2.28, "tensor": [[2.2, 0.9, -0.19], [1.32, 1.85, -0.75], [0.26, 0.43, 2.79]]}, {"site": "F1", "mean": -1.15, "tensor": [[-2.21, -0.03, -0.05], [-0.03, -0.59, -0.07], [0.01, 0.01, -0.64]]}, {"site": "F2", "mean": -0.89, "tensor": [[-0.44, -0.12, 0.28], [-0.23, -0.7, 0.83], [0.36, 0.37, -1.52]]}, {"site": "F3", "mean": -0.91, "tensor": [[-0.97, -0.43, -0.21], [-0.52, -1.01, -0.37], [-0.55, -0.62, -0.74]]}], "infrared_active_frequencies_cm-1": [109, 136, 149, 200, 213, 220, 224, 292, 310, 566, 577, 595], "permittivity_that_each_adds": [0.01, 0.09, 0.11, 0.49, 0.19, 0.12, 0.16, 0.07, 0.04, 0.26, 0.24, 0.12], "other_optical_frequencies_cm-1": [128, 133, 205, 235, 505, 533], "highest_polar_longitudinal_frequency_cm-1": 667}, "ground_state": {"method": "r²SCAN", "program": "dft", "energy_above_hull_meV_per_atom": 0, "magnetic_order": "antiferromagnetic"}, "notes_on_the_results": {"notes": ["Of the 1.90 that the ions add to the mean permittivity, 0.49 comes from the vibration at 200 cm⁻¹ (kinetic energy 56% F and 43% Cu), 0.26 from that at 566 cm⁻¹ (84% F and 15% Au) and 0.24 from that at 577 cm⁻¹ (85% F and 14% Au). The lowest vibration that adds 0.1 or more is at 149 cm⁻¹ (45% F, 37% Cu and 19% Au), and adds 0.11. The polar vibrations' mean frequency, weighted by what each adds and taken over inverse squares, is 232 cm⁻¹.", "The lowest optical vibration's kinetic energy is 54% Cu, 28% Au and 18% F, and the highest one's 81% F and 17% Cu.", "Where the gap without exact exchange is narrow or closed, as it is here, HSE06's electronic permittivity can be far off.", "The structure's symmetry forbids piezoelectricity.", "For comparison, the crystal was relaxed again and calculated wholly in PBEsol, with a U of 7 eV on Cu. Its volume there is 1.7% larger. That gives a mean electronic permittivity of 3.09 and a static one of 5.35, with the lowest vibration at 102 cm⁻¹. That relaxation, and any run in PBEsol with phonons or Berry phases, count in this record's times, but not in its values.", "The remaining notes are on the crystal's structure and ground state.", "Without a U, the gap in r²SCAN of a compound with moments on an open d shell can be several times too narrow."]}, "run_times": {"this_property": ["r²SCAN finite-difference Γ-point phonons with their ground state (14 atoms, 150 k-points, spin-polarised): 30 min on 16 vCPUs (AMD EPYC).", "r²SCAN single point with Berry-phase polarisation, 22 runs (14 atoms, 252 k-points, spin-polarised): 75 s to 4.0 min each on 16 vCPUs, summing to 55 min.", "HSE06 single point (14 atoms, 48 k-points, spin-polarised): 37 s on 16 vCPUs (AMD EPYC).", "HSE06 DFPT permittivity and Born charges with their ground state (14 atoms, 48 k-points, spin-polarised): 12 min on 32 vCPUs (AMD EPYC).", "PBEsol+U single point, 4 runs (14 atoms, spin-polarised): from 7 s (36 k-points, light settings) to 18 s (48 k-points) on 4 vCPUs (AMD EPYC), summing to 48 s.", "PBEsol+U single point (14 atoms, 210 k-points, spin-polarised): 14 s on 16 vCPUs (AMD EPYC).", "PBEsol+U search for the lowest filling of the orbitals, 2 runs (14 atoms, spin-polarised, light settings): 6 s (12 k-points) and 13 s (18 k-points) on 4 vCPUs (AMD EPYC).", "PBEsol+U relaxation (14 atoms, 48 k-points, spin-polarised, 7 steps): 17 s on 16 vCPUs (AMD EPYC).", "PBEsol+U single point with band energies, 2 runs (14 atoms, 210 k-points, spin-polarised): 19 s (bands at 16 k-points) and 24 s (bands at 149 k-points) on 16 vCPUs.", "PBEsol+U DFPT Γ-point phonons, permittivity and Born charges with their ground state (14 atoms, 80 k-points, 96-point k-mesh for the field's response in a reduced basis, spin-polarised): 15 min on 16 vCPUs (AMD EPYC).", "Together these used 34 vCPU-hours."]}}